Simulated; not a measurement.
{"formula": "In2TeO6", "space_group": "Pnnm", "property": "spin–orbit splittings at the band edges", "method": {"name": "r²SCAN with spin–orbit coupling", "program": "dft", "known_error": "In our tests on 11 semiconductors with no atom heavier than tellurium, r²SCAN's split-off energies were typically 5% under the measured ones (in Carrier and Wei, arXiv:cond-mat/0403409), while its gaps are usually too narrow, and its spin splittings have had only one test against measurement (Sakano et al., arXiv:1205.3005)."}, "notes": ["The bands, and so the gap, were made self-consistent with spin–orbit coupling, with no atom moved.", "The crystal has an inversion, which with time reversal keeps every level twofold, so no band's spins are split.", "The remaining notes are on the crystal's structure and ground state.", "The gap of an oxide of Zn, Cd, In or tetravalent Sn in r²SCAN is often half the real one."], "structure": {"cell": {"a": 5.071, "b": 5.405, "c": 8.764}, "sites": [["In", "4e", 0, 0, 0.1959], ["Te", "2c", 0, 0.5, 0], ["O", "4g", 0.1925, 0.1966, 0], ["O", "8h", 0.2143, 0.653, 0.1576]], "relaxed_in": "r²SCAN", "starting_structure": "a calculated one from the Alexandria database"}, "values": {"r²SCAN_gap_without_the_coupling_eV": 2.36, "r²SCAN_gap_with_the_coupling_eV": 2.36, "valence_top_at": "Γ", "conduction_bottom_at": "Γ", "valence_spin_splitting_meV": 0, "valence_spin_splitting_coefficient_α_eV_Å": 0, "conduction_spin_splitting_meV": 0, "conduction_spin_splitting_coefficient_α_eV_Å": 0}, "ground_state": {"method": "r²SCAN", "program": "dft", "energy_above_hull_meV_per_atom": 40, "magnetic_order": "none"}, "notes_on_the_results": {"notes": ["Without the coupling, neither edge is a threefold level that lies clear of the other bands, so no split-off energy is given.", "The remaining notes are on the crystal's structure and ground state.", "The crystal lies 40 meV per atom above another structure of this formula, one from the Materials Project in space group P321."]}, "run_times": {"this_property": ["r²SCAN+SOC single point with band energies (18 atoms, 36 k-points, with a search for the band edges over many further k-points): 12 s on 16 vCPUs (AMD EPYC)."]}}